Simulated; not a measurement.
{"formula": "K3Pa2UN6", "space_group": "C2/m", "property": "magnetic ordering temperature, exchange couplings and magnons", "method": {"name": "r²SCAN fit to collinear orders' energies, with a classical Monte Carlo", "program": "The DFT code and UppASD 6.0.2", "known_error": "Our tests had too few crystals with such spins to give its error."}, "notes": ["These values belong to the calculated collinear order, which may well not be the real one, and another order would have others.", "The couplings are from the energies of collinear orders, with the relaxed crystal held. 10 runs were made, in cells of up to 24 atoms. The k-meshes have 24 to 30 points.", "The Curie–Weiss temperature is much rougher than an ordering temperature, and can have the wrong sign where couplings compete.", "With the same couplings, quantum spins S would have mean-field and Curie–Weiss temperatures (S + 1)/S times as large as these classical ones.", "The remaining notes are on the crystal's structure and ground state.", "Few compounds of Pa have been made, so a missing competing phase is likelier than usual.", "A partly filled 5f shell has several states in r²SCAN, and a calculation can end in one that is up to 0.1 eV per atom above the lowest, with another gap and another ranking of the magnetic orders. In our tests against measurement, r²SCAN bound U₂N₃ too strongly, by 0.12 to 0.15 eV per atom, though it had UN's formation energy right.", "The ground state's moments on uranium are the spins alone, without the orbital moments that spin–orbit coupling brings. The real moments on uranium, and their order, may be quite different, or they may vanish.", "r²SCAN puts the filled 5f levels of uranium too high and the empty ones too low, so the real gap may be much wider than r²SCAN's.", "With spin–orbit coupling a gap in r²SCAN is usually too narrow, so it needn't be nearer the real one than the gap without.", "r²SCAN can choose the wrong magnetic order, or give one to a crystal that really has none."], "caution": "The crystal's structure or ground state is in some doubt; see the notes after the results.", "structure": {"cell": {"a": 6.201, "b": 10.741, "c": 6.705, "beta": 107.95}, "sites": [["K", "2a", 0, 0, 0], ["K", "4g", 0, 0.335, 0], ["Pa", "4h", 0, 0.1667, 0.5], ["U", "2d", 0, 0.5, 0.5], ["N", "4i", 0.2234, 0, 0.6606], ["N", "8j", 0.2187, 0.3349, 0.6609]], "relaxed_in": "r²SCAN", "starting_structure": "a calculated one from the Alexandria database"}, "values": {"neel_temperature_K": null}, "ground_state": {"method": "r²SCAN", "program": "dft", "energy_above_hull_meV_per_atom": 0, "magnetic_order": "antiferromagnetic", "kind_of_order_is_decided_in_this_method": false}, "notes_on_the_results": {"notes": ["Because of the f moments of U, none of the figures below is given as a value.", "They are fitted to E = −Σ J e·e over pairs of unit vectors, so a positive J favours parallel spins. There are 5 couplings, out to 8.4 Å, which take in those of longer bonds. They have as many terms as there are energies, so nothing tests the fit. The spins are U 1.0 μB, by the orders' net moments. Spin–orbit coupling is left out, and the functional describes the f moments of U badly, so what follows may be far from the truth.", "The chief couplings in meV, each with the first atom's number of such neighbours and how their spins lie: U–U +0.21 (6 at 6.20 Å, parallel), −0.14 (2 at 6.70 Å, opposed), −0.06 (2 at 7.60 Å, opposed), 0.00 (4 at 8.40 Å, opposed).", "All of one atom's couplings add up to: U +1.64 meV. In such a sum each counts as positive where it favours this order. In the model, parallel spins lie 0.39 meV per spin above this order, with the structure held.", "In the model this order is stable against every small turn, so no spiral, canting or other order lies lower.", "In a classical Monte Carlo (UppASD) it orders at 4.8 K, against 6.3 K in mean field. The Curie–Weiss temperature is +3.3 K for these classical spins.", "Magnons, by UppASD's linear spin-wave theory without anisotropy: their band is 4.5 meV wide, and long waves travel at 0.99 km/s in the fastest direction and 0.75 in the slowest.", "The remaining notes are on the crystal's structure and ground state.", "The magnetic order is undecided, since the lowest states are too close to rank with confidence.", "The gap depends on the order: in r²SCAN and on the same k-points, another state, with a net moment of 1.0 μB per formula unit, has a gap that is 0.11 eV narrower."]}, "run_times": {"this_property": ["r²SCAN single point, 8 runs (24 atoms, spin-polarised): from 6 s to 27 s (both of those: 24 k-points) on 16 vCPUs, summing to 2.6 min.", "r²SCAN single point, 2 runs (24 atoms, 24 k-points, spin-polarised): 42 to 58 s each on 4 vCPUs (Intel Xeon).", "UppASD, classical Heisenberg Monte Carlo temperature scan with the model's ground state and spin waves (2 spins and 14 couplings per cell, supercells of some thousands of spins): 15 s on 16 vCPUs (AMD EPYC).", "Together these used 52 vCPU-minutes."]}}